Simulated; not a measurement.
{"fragment": "Zn(C2H5)", "formula": "ZnC2H5", "face": "Ru(0001)", "about": "Part of a network of reactions for the thermal atomic layer deposition of Ru on itself. The slab was cut from the crystal at rev-vdW-DF2's lattice (a = 2.711, c = 4.276 Å), and is 6.4 Å thick, with its lowest 50% of atoms held. In rev-vdW-DF2's tests of this slab with Cl, CO and an adatom, a finer k-mesh than the energies' moved an energy of adsorption by up to 0.01 eV (0.5%), a wider cell (where the site was the same) by 0.01 eV (0.6%), and more held layers by 0.07 eV (3.3%), where the percentages are of those energies' mean size.", "method": "Plane-wave PAW DFT. rev-vdW-DF2 made the structures and vibrations, from starts that learned potentials proposed, and r²SCAN+rVV10, optB88-vdW and RPBE are single points on those structures. optB88-vdW is close kin to rev-vdW-DF2, so their agreement shows little, and RPBE has no dispersion, so it binds large fragments too weakly. A star marks what is adsorbed. Each fragment is alone in its cell on a clean face, where a film that grows is crowded and rough. Energies are electronic, with no zero-point energy unless they say so. The slab is Ru64, with its lowest 32 atoms held, in a cell of 1.02 nm² by 25 Å, with a dipole correction. Its k-mesh is 2×2 shifted for structures and 3×3 shifted for energies, which are extrapolated from a Gaussian smearing of 0.2 eV. Each energy had a search for lower electronic states. rev-vdW-DF2's also tested for a magnet, and the other methods have spin only where it found one. Free molecules and solids were relaxed in rev-vdW-DF2 too, in cells and meshes of their own, and each method has one cutoff for them and the slab. Atoms count as bonded within 1.22 times the sum of their covalent radii plus 0.1 Å, and hollows of different stacking aren't told apart. Wavenumbers are with the slab held still, so by the reduced mass the stretch of a bond to one of its atoms is too low, by up to about half where that atom is much the lighter.", "search": "The learned potential PET-MAD relaxed 112 starts, which were made by docking it at random sites. It then tried 64 changes to the lowest. Another learned potential relaxed 144 more starts. DFT relaxed 5 of the proposed structures.", "known_errors": ["Against 9 binding energies of H, O and small molecules on Ru, Rh and Ir, derived from measurements, the mean absolute error was 0.33 eV (29% of the mean size) in rev-vdW-DF2, 0.49 (43%) in r²SCAN+rVV10, 0.33 (29%) in optB88-vdW and 0.29 (25%) in RPBE. In rev-vdW-DF2, all of them were too strong. RPBE's error is mostly that of NH₃ and two alkanes, which it binds too weakly or not at all. In rev-vdW-DF2, 7 differences between them of over 0.2 eV (0.61 on average) were 25% off, and 100% had the right sign. So rev-vdW-DF2 missed our pass mark (0.2 eV and 25%, with differences under 50% off and 85% right in sign). Trends between faces are barely tested. No measured case had a halogen, a precursor or a large ligand, or was on Mo or a compound.", "In all 26 whole reactions that were checked against tabulated enthalpies (of metal halides, carbonyls and RuO₄), all four methods put the way from the gaseous precursor to the film too far uphill, by a mean 1.6 to 1.9 eV a molecule (47% to 57% of the mean size). Their spread doesn't show this error, and how it's shared among the steps is unknown.", "A random 75 early fragments were searched again, about three times as hard and from another seed. In rev-vdW-DF2 that found a state over 0.1 eV lower (3% of a mean formation energy) in 6 of them, by at most 0.8 eV. The larger ones among them had had about 50 to 65 starts on PET-MAD, where later ones have 112."], "first_starts_that_became_something_else_on_PET-MAD": {"Zn* + C2H5*": 24}, "formation_energy_eV": {"reaction": "Zn(solid) + 2 CH4(g) → Zn(C2H5)* + 1.5 H2(g)", "rev-vdW-DF2": 0.63, "r²SCAN+rVV10": 0.78, "optB88-vdW": 0.58, "RPBE": 1.02, "range": "0.44 eV, 58% of their mean size (0.20 eV without RPBE)", "signs": "agree"}, "in_rev-vdW-DF2": {"bonded": "Zn to 3 Ru", "bonds_to_the_slab_Å": {"Zn1–Ru(s)": [2.67, 2.7, 2.71]}, "own_bonds_Å": {"Zn1–C2": 1.98, "C2–H3": 1.1, "C2–H4": 1.1, "C2–C5": 1.53, "C5–H6": 1.1, "C5–H7": 1.1, "C5–H8": 1.1}, "bader_charge_e": 0.2, "bader_charges_e": {"Zn1": 0.46, "C2": -0.26, "H3": -0.0, "H4": -0.0, "C5": 0.04, "H6": -0.01, "H7": -0.01, "H8": -0.01}, "work_function_eV": {"clean": 5.3, "with_it": 5.1}, "d_band_centre_of_the_bonded_atoms_when_clean_eV": -1.46, "largest_move_of_a_slab_atom_Å": 0.02, "wavenumbers_cm-1": "30i 39 47 50 68 132 213 217 492 602 887 919 981 1109 1204 1360 1400 1440 1444 2913 2943 2966 2980 3001", "structure_Å": "Zn1 0.00 0.00 2.19; C2 0.05 0.49 4.10; H3 -0.89 0.13 4.55; H4 0.87 -0.07 4.56; C5 0.22 2.00 4.27; H6 -0.60 2.56 3.80; H7 1.16 2.36 3.82; H8 0.24 2.28 5.34; Ru(s) 0.00 -1.55 0.01; Ru(s) -1.37 0.81 0.01; Ru(s) 1.37 0.81 0.00"}, "run_times": ["a search for a fragment's poses with the learned potential PET-MAD (72 atoms): 352 s on 16 vCPUs (AMD EPYC).", "relaxations with a learned potential, and not DFT (72 atoms): 32 s on one shared H100.", "rev-vdW-DF2 relaxation of a slab, 6 runs (64 to 72 atoms): 29 to 558 s each on 16 vCPUs (AMD EPYC, Intel Xeon).", "rev-vdW-DF2 single point on a slab, with a search for lower electronic states, 3 runs (64 to 72 atoms): 18 to 695 s each on 16 vCPUs (AMD EPYC, Intel Xeon).", "r²SCAN+rVV10 single point on a slab, with a search for lower electronic states, 2 runs (64 to 72 atoms): 115 to 164 s each on 16 vCPUs (AMD EPYC, Intel Xeon).", "optB88-vdW single point on a slab, with a search for lower electronic states, 2 runs (64 to 72 atoms): 35 to 60 s each on 16 vCPUs (AMD EPYC).", "RPBE single point on a slab, with a search for lower electronic states, 2 runs (64 to 72 atoms): 31 to 60 s each on 16 vCPUs (AMD EPYC, Intel Xeon).", "rev-vdW-DF2 force constants of an adsorbate by finite differences in the DFT code, 2 runs (72 atoms): 336 to 426 s each on 16 vCPUs (AMD EPYC)."]}